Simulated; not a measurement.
{"formula": "C10H20N2O2", "space_group": "P-1", "property": "refractive index and optical absorption", "method": {"name": "r²SCAN+rVV10 by independent particles, moved to HSE06's gap, without excitons, local fields, phonons or spin–orbit coupling", "program": "dft", "known_error": "In our tests on three crystals of molecules or rare-gas atoms the refractive index was 6 to 9% too high, partly because their relaxed cells are denser than the measured ones."}, "notes": ["Local fields, which are strong in a molecule or a molecular ion, would lower the index most along its bonds, and can halve the birefringence, though they hardly changed a carbonate's.", "The onsets rest on HSE06's gap, which is too narrow in such crystals, and leave out excitons, which lower a real edge and so take back much of that error, or reverse it. In our two tests, that gap lay 0.3 and 0.4 eV above the measured edge of absorption.", "Coordinates of k are in the reciprocal axes of the conventional cell.", "The remaining notes are on the crystal's structure and ground state.", "In a crystal of molecules, the gap in r²SCAN+rVV10 was typically 35 to 45% narrower than by G₀W₀ in our tests."], "caution": "The crystal's structure or ground state is in some doubt; see the notes after the results.", "structure": {"cell": {"a": 4.637, "b": 9.429, "c": 12.887, "alpha": 79.19, "beta": 90.67, "gamma": 82.84}, "sites": [["C", "2i", 0.0387, 0.3657, 0.1668], ["C", "2i", 0.031, 0.4491, 0.3419], ["C", "2i", 0.0776, 0.8066, 0.9431], ["C", "2i", 0.1307, 0.6216, 0.7339], ["C", "2i", 0.4716, 0.8049, 0.4496], ["C", "2i", 0.4847, 0.7881, 0.2586], ["C", "2i", 0.3552, 0.1898, 0.8453], ["C", "2i", 0.3582, 0.165, 0.6509], ["C", "2i", 0.499, 0.7463, 0.0725], ["C", "2i", 0.3116, 0.0052, 0.6774], ["H", "2i", 0.0875, 0.5459, 0.5858], ["H", "2i", 0.1046, 0.4713, 0.1319], ["H", "2i", 0.0607, 0.5603, 0.3052], ["H", "2i", 0.1754, 0.7297, 0.6952], ["H", "2i", 0.2348, 0.2872, 0.1846], ["H", "2i", 0.2085, 0.9336, 0.0433], ["H", "2i", 0.2465, 0.3891, 0.3646], ["H", "2i", 0.2581, 0.8711, 0.4396], ["H", "2i", 0.2668, 0.8501, 0.246], ["H", "2i", 0.1331, 0.2453, 0.8329], ["H", "2i", 0.1445, 0.2315, 0.637], ["H", "2i", 0.3066, 0.6094, 0.9489], ["H", "2i", 0.3411, 0.5567, 0.7583], ["H", "2i", 0.4803, 0.064, 0.3014], ["H", "2i", 0.1678, 0.9825, 0.7433], ["H", "2i", 0.2149, 0.9725, 0.6092], ["H", "2i", 0.4577, 0.6728, 0.282], ["H", "2i", 0.4366, 0.6905, 0.4697], ["H", "2i", 0.3477, 0.0738, 0.8741], ["H", "2i", 0.5859, 0.8315, 0.5166], ["O", "2i", 0.1282, 0.0982, 0.0922], ["O", "2i", 0.4195, 0.3764, 0.9436], ["N", "2i", 0.1364, 0.6798, 0.9118], ["N", "2i", 0.263, 0.8342, 0.0215]], "relaxed_in": "r²SCAN+rVV10", "starting_structure": "a measured one from the Crystallography Open Database"}, "values": {"refractive_index_at_long_wavelengths": 1.58, "electronic_permittivity": 2.51, "refractive_index_at_589_nm": 1.6, "refractive_index_at_589_nm_by_polarisation": {"at 47° from a": 1.52, "at 38° from c": 1.62, "at 33° from b": 1.65}, "birefringence_at_long_wavelengths": 0.124, "birefringence_at_589_nm": 0.132, "abbe_number": 55, "onset_of_direct_absorption_at_1_per_μm_eV": 5.96, "onset_above_band_gap_eV": 0.03, "onset_of_direct_absorption_at_10_per_μm_eV": 6.06, "direct_absorption_at_589_nm_per_μm": 0, "efficiency_of_an_ideal_solar_cell_0.5_μm_thick_by_direct_absorption_percent": 0.0}, "ground_state": {"method": "r²SCAN+rVV10", "program": "dft", "energy_above_hull_meV_per_atom": 69, "magnetic_order": "none"}, "notes_on_the_results": {"notes": ["Every transition is moved up by 1.09 eV, which makes the least direct gap 5.93 eV, as in HSE06. That is also its band gap.", "The transition across r²SCAN+rVV10's least direct gap, at the zone-boundary point k = (0, 0, 0.5), is forbidden or nearly so: its Kane energy 2|p|²/m is under 0.01 eV. The first transition at that point whose mean Kane energy is 1 eV or more lies 0.94 eV higher.", "Some polarisation reaches 1 per μm at 5.94 eV, and at 6.09 eV all of them do, a spread of 0.15 eV. The first polarisation lies at 37° from a and the last at 51° from c, 81° apart.", "Up to 13 eV, the mean ε₂, smoothed by 0.1 eV, has peaks of 0.89 at 6.1 eV, 2.2 at 6.9 eV and 1.4 at 7.9 eV.", "The remaining notes are on the crystal's structure and ground state.", "The crystal's relaxation moved far from the starting structure.", "Its volume ends 13% smaller and its cell's a ends 10% shorter than in the measured structure from which it began. The calculation leaves out thermal and zero-point expansion."]}, "run_times": {"this_property": ["HSE06 single point with band energies (68 atoms, 12 k-points, bands at 5 k-points): 55 s on 16 vCPUs (Intel Xeon).", "r²SCAN+rVV10 single point with independent-particle optics (68 atoms, 36 k-points, 18-point k-mesh for the optics, 228 bands, k·p interpolation between the k-points): 52 s on 16 vCPUs (Intel Xeon).", "r²SCAN+rVV10 single point with independent-particle optics (68 atoms, 36 k-points, 1 k-point for the optics, 103 empty bands): 47 s on 16 vCPUs (Intel Xeon).", "Together these used 41 vCPU-minutes."]}}